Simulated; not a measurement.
{"formula": "RbPbClF2", "space_group": "Cmcm", "property": "band gap", "method": {"name": "HSE06, without phonons or spin–orbit coupling, but for the values that name the coupling", "program": "dft", "known_error": "In our tests on ten halides of Tl or Pb, HSE06 without spin–orbit coupling missed the measured gap by 0.3 eV on average, either way."}, "notes": ["HSE06's band edges were sought on its k-mesh, at points where the ground state's bands lie at or near their edges, and where its own levels pointed to a narrower gap. So a place that symmetry doesn't fix is usually taken from those bands, and is only rough.", "The change that spin–orbit coupling makes to the gap is from HSE06 made self-consistent with it.", "In our tests on five halides of Tl or Pb, HSE06's gap with the coupling was 0.4 to 1.0 eV narrower than the measured one.", "Coordinates of k are in the reciprocal axes of the conventional cell."], "structure": {"cell": {"a": 6.081, "b": 13.311, "c": 5.716}, "sites": [["Rb", "4c", 0, 0.1243, 0.25], ["Pb", "4c", 0, 0.4028, 0.25], ["Cl", "4c", 0, 0.7474, 0.25], ["F", "8e", 0.2832, 0, 0]], "relaxed_in": "r²SCAN", "starting_structure": "a calculated one from the Open Quantum Materials Database"}, "values": {"band_gap_eV": 5.48, "gap_type": "direct", "valence_top_at": "near k = (0.38, 0, 0)", "conduction_bottom_at": "near k = (0.38, 0, 0)", "least_direct_gap_eV": 5.48, "band_gap_with_spin_orbit_eV": 5.07, "least_direct_gap_with_spin_orbit_eV": 5.07}, "ground_state": {"method": "r²SCAN", "program": "dft", "energy_above_hull_meV_per_atom": 11, "band_gap_eV": 4.76, "band_gap_with_spin_orbit_eV": 4.33, "magnetic_order": "none"}, "notes_on_the_results": {"notes": ["The valence bands are as high at a point near k = (0.5, 0, 0), to within 0.01 eV."]}, "run_times": {"this_property": ["HSE06 single point with band energies, 2 runs (10 atoms): 14 s (3×3×3 k-mesh, bands at 3 k-points) and 15 s (32 k-points, bands at 4 k-points) on 16 vCPUs (Intel Xeon).", "HSE06+SOC single point with band energies (10 atoms, 3×3×3 k-mesh, bands at 3 k-points): 85 s on 16 vCPUs (Intel Xeon).", "Together these used 30 vCPU-minutes."]}}